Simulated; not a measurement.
{"formula": "LaAg5F8", "space_group": "I-4m2", "property": "electric field gradients and quadrupole couplings", "method": {"name": "r²SCAN", "program": "dft", "known_error": "In our tests on 74 crystals, 83 quadrupole couplings of various elements lay typically 10% from the measured ones, and within 25% four times in five, though small ones can be far off."}, "notes": ["The gradients are for atoms at rest. Vzz is the tensor's principal value of largest size. A coupling is the size of eQVzz/h, for the isotope's tabulated quadrupole moment Q (Stone, IAEA, INDC(NDS)-0833, 2021). A site's number counts its element's sites in the structure's order.", "The remaining notes are on the crystal's structure and ground state.", "r²SCAN puts Cu's and Ag's filled d levels too high, so such a compound's gap is typically 1 to 2 eV too narrow, and can close."], "caution": "Some of these results are doubtful; see the notes after them.", "structure": {"cell": {"a": 7.572, "c": 7.46}, "sites": [["Ag", "2a", 0, 0, 0], ["Ag", "8i", 0.2474, 0, 0.3272], ["La", "2c", 0, 0.5, 0.25], ["F", "8i", 0.2014, 0, 0.6492], ["F", "8i", 0.3133, 0, 0.0197]], "relaxed_in": "r²SCAN", "starting_structure": "a calculated one from the Alexandria database"}, "values": {"sites": {"Ag1": {"Vzz_1e21_V_per_m2": 13.3, "asymmetry": 0.0}, "Ag2": {"Vzz_1e21_V_per_m2": 4.58, "asymmetry": 0.83}, "La": {"Vzz_1e21_V_per_m2": -2.68, "asymmetry": 0.0, "Vzz_axis": "along c", "isotope": "139La", "quadrupole_coupling_size_MHz": 13.3, "highest_NQR_line_MHz": 2.86}, "F1": {"Vzz_1e21_V_per_m2": -1.22, "asymmetry": 0.36}, "F2": {"Vzz_1e21_V_per_m2": -3.7, "asymmetry": 0.81}}}, "ground_state": {"method": "r²SCAN", "program": "dft", "energy_above_hull_meV_per_atom": 41, "magnetic_order": "none"}, "notes_on_the_results": {"notes": ["Where the asymmetry is near 1, Vzz's sign and axis say little."]}, "run_times": {"this_property": ["r²SCAN single point with electric field gradients (14 atoms, 192 k-points): 14 s on 4 vCPUs (AMD EPYC)."]}}